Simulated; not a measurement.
{"material": "amorphous SiO₂/largely crystalline HfO₂ with an oxide layer of 50% Ge and 50% Lu", "family": "dipole layers between amorphous silica and largely crystalline hafnia", "design": {"dopant": "Ge", "codopant": "Lu", "share": 50}, "added_cations_1e14_per_cm2": {"Ge": 3.63, "Lu": 3.63}, "method": "Learned potentials made this structure. NEP89 quenched the two films, and PET-MAD relaxed them, and then, with every mass set to 25 u, melted the middle of the stack at 5000 K, held it at 3200 K for 4.5 ps, cooled it to 1400 K in 9 ps and then to 100 K, and relaxed it. r²SCAN at 500 eV (PAW, Γ point, dipole correction) then relaxed it for up to 12 steps, towards 0.12 eV/Å. Atoms tagged 0 stayed where the potentials put them, and those tagged 2 moved as one body. The undoped stacks' and crystalline oxides' values were calculated beforehand in the DFT code, with the same PAW files. A threshold shift is the vacuum step of a blank, which is the same stack with a layer of HfO₂, less this stack's.", "check_against_measurements": "This method missed its check: for six elements, differences between mean shifts were 0.32 V off, where 0.25 was allowed and predicting no change gives 0.44. That supports a large change's direction, and not its size. The other quantities are unchecked. No measured shift was compared for Ge. No measured shift was compared for Lu.", "limits": "There is no silicon channel, gate metal or fixed charge, and the layer was put at the interface by hand. The potentials have no explicit long-range electrostatics. PET-MAD's energies favour large dipoles more than r²SCAN's do, so it probably exaggerates differences between layers. The slab's free faces can set its gap. The melt's height is fixed by an assumed volume for each oxide, which the added thickness mostly repeats.", "note": "This is one small glass. Its step scatters from glass to glass by 0.6 to 1.2 V, depending on the layer, so only the mean of many is a prediction. A state's shares are as the DFT code divides it among the atoms, and another division would give other shares.", "zero_of_the_shifts": "The blank only adds HfO₂ to HfO₂, which should shift nothing, yet its vacuum step lies 0.26 ± 0.05 V from that of the stack with no layer, for an unknown cause. So the zero of these shifts is unsure by about that much, and those from the blank were mostly more negative than the measured ones. This layer's mean shift is negative from the blank and positive from the stack with no layer, so the calculation doesn't show which way it moves a threshold.", "threshold_shift_of_all_cells_V": {"mean": -0.124, "standard_error": 0.075, "cells": 124, "mean_from_the_stack_with_no_layer": 0.142}, "r2SCAN": {"vacuum_step_hafnia_less_silica_eV": -0.476, "slab_gap_eV": 2.297, "highest_filled_state_shares": {"O": 0.95, "Si": 0.0, "Hf": 0.05, "Lu": 0.0, "Ge": 0.0}, "lowest_empty_state_shares": {"O": 0.54, "Si": 0.06, "Hf": 0.0, "Lu": 0.01, "Ge": 0.39}, "threshold_shift_V": -0.92, "largest_force_left_eV_per_angstrom": 1.792, "dopants": {"Ge": {"effective_coordination_number": 4.02, "oxygen_bond_angstrom": 1.774, "share_of_its_oxygens_on_Si": 0.71, "share_of_its_oxygens_on_Hf": 0.29}, "Lu": {"effective_coordination_number": 5.25, "oxygen_bond_angstrom": 2.206, "share_of_its_oxygens_on_Si": 0.47, "share_of_its_oxygens_on_Hf": 0.53}}, "Si_O_Si_bridges": 37, "oxygens_on_one_Si": 22, "O_O_bonds": 0}, "structure_from_the_learned_potentials": {"cell_angstrom": [10.5, 10.5, 29.0], "elements": "O O Si O Si O O O O O Si Si O O O O O O O Si O O Si O O O O O Si O O O O Si O Si O Si O O Si O O O Si O O O Si O Si Si Si Si Si O O O O O O O O O Si Si Si Si O Si O Si O O O Hf O O O O O O O Hf Hf O O O O O Hf Hf O O O O O O Hf Hf O O Hf O Hf O O Hf Hf O Hf Hf O O Hf O Hf O O Hf O O O O O O Hf O Hf O O Hf O O O Hf O Hf Hf O O Hf Hf O Lu O O O Ge O O O O Ge Lu Lu O O O O Lu O Ge O Ge O", "tags": "1110110010000111110001001100101010111010100110110100000000110000011111112122121211122221112122111121111112211221122212222121222211221112112221121111111111111111111111", "positions_angstrom": [[3.238, 6.714, 11.461], [10.105, 4.219, 9.202], [1.311, 0.658, 9.29], [2.556, 7.418, 8.671], [1.661, 0.981, 12.22], [8.794, 3.892, 13.954], [2.048, 0.667, 7.844], [3.734, 3.728, 5.91], [1.378, 9.608, 9.758], [0.396, 8.59, 7.626], [4.088, 7.032, 8.32], [5.14, 9.681, 6.791], [4.251, 5.845, 7.233], [0.271, 7.298, 9.995], [4.263, 6.899, 14.762], [3.68, 2.884, 13.684], [8.798, 8.111, 11.697], [9.526, 2.384, 16.622], [7.866, 5.01, 7.521], [4.957, 4.532, 6.595], [5.914, 10.472, 7.993], [8.103, 0.091, 9.436], [1.022, 4.642, 8.484], [4.654, 8.32, 7.53], [8.741, 2.497, 10.753], [6.438, 8.814, 10.145], [7.579, 8.41, 7.822], [7.849, 2.363, 8.26], [4.128, 1.358, 13.886], [9.134, 9.117, 5.749], [7.315, 6.204, 14.192], [1.551, 3.405, 7.572], [2.127, 4.7, 12.353], [1.189, 8.236, 8.974], [7.594, 4.565, 16.226], [10.081, 7.107, 11.463], [6.19, 9.904, 15.305], [7.139, 3.821, 8.34], [4.512, 4.512, 10.881], [9.204, 5.132, 5.378], [2.981, 5.187, 11.039], [6.347, 9.361, 5.716], [3.873, 10.435, 6.118], [2.129, 4.925, 9.649], [4.96, 10.329, 16.361], [7.524, 7.031, 5.635], [6.562, 6.32, 11.551], [10.327, 1.276, 8.997], [2.306, 0.413, 6.26], [1.92, 1.377, 10.617], [7.704, 5.474, 5.973], [7.001, 9.549, 8.816], [0.225, 5.644, 5.766], [2.143, 3.384, 6.03], [7.676, 8.526, 6.196], [5.615, 3.677, 7.811], [6.231, 4.824, 5.566], [2.024, 1.841, 5.527], [5.165, 6.522, 9.406], [5.66, 0.231, 17.759], [0.423, 7.21, 5.31], [0.58, 5.734, 7.359], [1.295, 9.807, 5.594], [1.266, 4.502, 5.201], [0.193, 8.676, 6.034], [6.856, 0.711, 14.491], [5.746, 5.479, 10.476], [8.786, 1.54, 9.354], [7.108, 4.47, 9.902], [8.355, 5.135, 14.871], [6.224, 3.005, 18.075], [3.41, 8.357, 17.91], [9.168, 6.88, 21.964], [0.503, 5.565, 20.224], [7.419, 9.633, 23.738], [5.671, 8.344, 23.358], [6.701, 7.629, 16.61], [2.173, 4.36, 21.774], [2.314, 9.44, 18.408], [3.922, 1.95, 23.797], [2.354, 5.166, 14.806], [2.654, 4.178, 17.545], [4.763, 8.198, 18.854], [9.175, 3.102, 23.362], [0.42, 0.516, 22.264], [5.676, 4.352, 21.778], [0.424, 1.95, 23.791], [5.697, 1.177, 13.442], [0.203, 0.198, 15.286], [8.654, 6.298, 18.14], [9.169, 8.345, 23.357], [10.369, 6.69, 17.111], [3.916, 9.635, 23.732], [7.42, 7.193, 23.785], [1.627, 1.124, 17.541], [4.015, 0.323, 20.152], [0.244, 4.868, 17.902], [8.331, 0.375, 13.973], [7.42, 5.761, 22.258], [2.17, 0.969, 19.492], [3.74, 2.976, 19.746], [8.884, 3.023, 19.191], [0.564, 9.869, 17.073], [0.51, 7.41, 12.75], [5.728, 9.859, 19.64], [3.918, 7.195, 23.784], [3.92, 4.39, 23.73], [9.203, 4.83, 19.552], [9.192, 9.475, 19.63], [0.416, 9.636, 23.729], [3.919, 5.764, 22.258], [3.689, 5.421, 16.411], [7.21, 5.417, 20.035], [7.424, 1.948, 23.799], [3.921, 0.516, 22.27], [0.422, 4.391, 23.726], [0.794, 2.992, 17.256], [5.674, 9.603, 21.78], [2.171, 6.883, 21.96], [5.675, 3.099, 23.365], [2.173, 1.631, 21.976], [0.386, 0.217, 20.125], [5.67, 6.877, 21.968], [5.263, 5.474, 17.949], [2.168, 9.606, 21.774], [9.173, 4.356, 21.775], [2.173, 3.102, 23.36], [5.674, 1.628, 21.983], [2.2, 4.494, 19.592], [7.488, 0.426, 20.006], [9.171, 1.631, 21.978], [7.422, 0.514, 22.271], [9.597, 6.013, 15.433], [10.343, 8.286, 18.453], [4.11, 0.914, 15.476], [2.169, 8.347, 23.354], [7.356, 8.443, 19.518], [6.719, 6.864, 18.385], [0.42, 5.766, 22.252], [7.425, 4.389, 23.733], [9.164, 9.606, 21.778], [5.308, 4.16, 19.619], [6.092, 7.62, 14.757], [0.421, 7.195, 23.78], [10.084, 9.264, 13.909], [1.064, 2.354, 12.919], [1.185, 2.778, 19.384], [9.254, 10.435, 17.861], [2.099, 3.605, 13.876], [9.45, 5.548, 11.552], [4.889, 4.03, 15.621], [2.714, 6.954, 17.492], [3.895, 5.54, 20.157], [9.057, 4.21, 10.578], [2.501, 6.768, 13.421], [9.801, 2.089, 14.523], [4.028, 9.025, 16.514], [6.41, 8.684, 13.033], [0.523, 8.236, 15.822], [0.561, 10.349, 12.454], [7.988, 1.646, 18.005], [1.172, 3.016, 15.276], [6.284, 3.448, 16.37], [3.08, 0.519, 12.948], [7.022, 8.03, 11.59], [6.946, 1.859, 15.707]]}, "structure_after_r2SCAN": {"cell_angstrom": [10.5, 10.5, 29.0], "elements": "O O Si O Si O O O O O Si Si O O O O O O O Si O O Si O O O O O Si O O O O Si O Si O Si O O Si O O O Si O O O Si O Si Si Si Si Si O O O O O O O O O Si Si Si Si O Si O Si O O O Hf O O O O O O O Hf Hf O O O O O Hf Hf O O O O O O Hf Hf O O Hf O Hf O O Hf Hf O Hf Hf O O Hf O Hf O O Hf O O O O O O Hf O Hf O O Hf O O O Hf O Hf Hf O O Hf Hf O Lu O O O Ge O O O O Ge Lu Lu O O O O Lu O Ge O Ge O", "tags": "1110110010000111110001001100101010111010100110110100000000110000011111112122121211122221112122111121111112211221122212222121222211221112112221121111111111111111111111", "positions_angstrom": [[3.182, 6.799, 11.396], [10.256, 4.157, 9.45], [1.234, 0.638, 9.216], [2.556, 7.418, 8.671], [1.413, 1.093, 12.013], [8.837, 3.862, 13.125], [2.048, 0.667, 7.844], [3.734, 3.728, 5.91], [1.358, 9.611, 9.764], [0.396, 8.59, 7.626], [4.088, 7.032, 8.32], [5.14, 9.681, 6.791], [4.251, 5.845, 7.233], [0.23, 7.275, 9.862], [4.27, 6.81, 14.537], [3.453, 2.889, 13.359], [8.742, 8.217, 11.506], [9.322, 2.229, 16.151], [7.866, 5.01, 7.521], [4.957, 4.532, 6.595], [5.914, 10.472, 7.993], [8.069, 0.074, 9.477], [1.022, 4.642, 8.484], [4.654, 8.32, 7.53], [8.776, 2.371, 10.771], [6.321, 8.794, 10.058], [7.579, 8.41, 7.822], [7.849, 2.363, 8.26], [3.887, 1.37, 13.62], [9.134, 9.117, 5.749], [7.499, 6.314, 13.806], [1.551, 3.405, 7.572], [1.949, 4.824, 12.176], [1.189, 8.236, 8.974], [7.592, 4.329, 15.414], [10.022, 7.194, 11.299], [5.946, 9.822, 14.962], [7.139, 3.821, 8.34], [4.442, 4.537, 10.927], [9.204, 5.132, 5.378], [2.954, 5.27, 10.953], [6.347, 9.361, 5.716], [3.873, 10.435, 6.118], [2.232, 4.995, 9.515], [4.761, 10.299, 16.029], [7.524, 7.031, 5.635], [6.512, 6.294, 11.484], [10.256, 1.19, 8.861], [2.306, 0.413, 6.26], [1.838, 1.45, 10.469], [7.704, 5.474, 5.973], [7.001, 9.549, 8.816], [0.225, 5.644, 5.766], [2.143, 3.384, 6.03], [7.676, 8.526, 6.196], [5.615, 3.677, 7.811], [6.231, 4.824, 5.566], [2.024, 1.841, 5.527], [5.131, 6.49, 9.403], [5.522, 0.174, 17.401], [0.423, 7.21, 5.31], [0.58, 5.734, 7.359], [1.295, 9.807, 5.594], [1.266, 4.502, 5.201], [0.193, 8.676, 6.034], [6.611, 0.588, 14.093], [5.728, 5.387, 10.419], [8.76, 1.522, 9.345], [6.953, 4.393, 9.871], [8.431, 5.077, 14.237], [6.238, 3.041, 17.605], [3.244, 8.269, 17.535], [9.044, 6.751, 21.54], [0.366, 5.455, 19.804], [7.295, 9.503, 23.314], [5.547, 8.214, 22.934], [6.769, 7.663, 16.285], [2.049, 4.231, 21.351], [2.134, 9.314, 18.07], [3.799, 1.821, 23.373], [2.205, 5.172, 14.607], [2.593, 4.019, 17.181], [4.625, 8.113, 18.424], [9.051, 2.972, 22.938], [0.296, 0.387, 21.84], [5.553, 4.222, 21.354], [0.3, 1.821, 23.367], [5.422, 1.098, 13.094], [0.037, 0.102, 14.947], [8.537, 6.047, 17.615], [9.045, 8.215, 22.933], [10.281, 6.523, 16.659], [3.792, 9.505, 23.308], [7.296, 7.063, 23.361], [1.433, 0.992, 17.169], [3.892, 0.186, 19.734], [0.243, 4.776, 17.522], [8.097, 0.283, 13.599], [7.296, 5.632, 21.834], [2.038, 0.826, 19.11], [3.691, 2.851, 19.342], [8.973, 2.882, 18.619], [0.405, 9.738, 16.71], [0.48, 7.605, 12.526], [5.597, 9.73, 19.246], [3.794, 7.065, 23.36], [3.796, 4.26, 23.306], [9.107, 4.688, 19.134], [9.065, 9.338, 19.234], [0.292, 9.506, 23.305], [3.795, 5.634, 21.834], [3.622, 5.301, 16.125], [7.133, 5.295, 19.618], [7.301, 1.819, 23.375], [3.797, 0.387, 21.846], [0.298, 4.262, 23.302], [0.536, 2.832, 16.937], [5.55, 9.473, 21.356], [2.047, 6.753, 21.536], [5.551, 2.969, 22.941], [2.049, 1.501, 21.552], [0.241, 0.074, 19.701], [5.546, 6.747, 21.544], [5.198, 5.44, 17.536], [2.044, 9.477, 21.35], [9.049, 4.226, 21.351], [2.05, 2.973, 22.936], [5.55, 1.498, 21.559], [2.074, 4.382, 19.17], [7.365, 0.316, 19.573], [9.047, 1.501, 21.554], [7.298, 0.384, 21.847], [9.722, 5.692, 14.931], [10.169, 8.111, 18.038], [3.945, 0.951, 15.212], [2.046, 8.217, 22.93], [7.238, 8.303, 19.168], [6.675, 6.756, 17.999], [0.296, 5.636, 21.829], [7.301, 4.259, 23.309], [9.041, 9.476, 21.354], [5.187, 4.061, 19.214], [6.082, 7.541, 14.478], [0.297, 7.066, 23.356], [9.842, 9.212, 13.563], [0.819, 2.545, 12.562], [1.105, 2.648, 19.022], [9.102, 10.292, 17.458], [1.907, 3.675, 13.629], [9.389, 5.733, 11.478], [4.822, 3.981, 15.205], [2.552, 6.87, 17.092], [3.78, 5.433, 19.712], [9.428, 3.996, 11.068], [2.395, 6.857, 13.322], [9.673, 1.896, 14.104], [3.787, 9.022, 16.154], [6.342, 8.698, 12.842], [0.341, 8.113, 15.42], [0.159, 10.618, 12.216], [7.825, 1.496, 17.591], [0.999, 2.93, 14.966], [6.24, 3.365, 15.867], [2.731, 0.516, 12.827], [6.971, 7.982, 11.436], [6.76, 1.73, 15.299]]}, "run_times": ["melt and quench of 2 cells with the learned potential PET-MAD, 64 runs (166 atoms): 2,081 to 5,269 s each on 4 vCPUs (AMD EPYC, Intel Xeon).", "r²SCAN relaxation, 128 runs (166 atoms): 111 to 739 s each on 16 vCPUs (AMD EPYC, Intel Xeon).", "HSE06 single point, 4 runs (166 atoms): 415 to 2,049 s each on 16 vCPUs (AMD EPYC, Intel Xeon)."]}